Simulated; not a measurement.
{"reaction": "[LaI3]2 → 2 LaI3", "what": "Splitting the dimer of lanthanum triiodide, in the gas", "about": "Each species is calculated as one uncharged molecule in vacuum, in its lowest form found, whatever its form in a real solid, liquid or vapour. Molecules are chosen to fill series, and some have never been made.", "series": ["Splitting the dimer of MI3, in the gas", "Splitting the dimer of LaZ3, in the gas"], "method": {"program": "Our DFT code, in Gaussian basis sets, with all electrons and scalar relativity (X2C).", "structures": "Shapes, conformers and spins were searched with the learned potential OrbMol-v2. The lowest few of each spin were then relaxed in PBE0-D3(BJ), which also gave the harmonic vibrations. That used x2c-TZVPPall on C and H, and the energies' basis on other atoms.", "energies": "Single points on those structures, each with a search for lower electronic states, in x2c-TZVPPall (quadruple zeta from K on) with added diffuse functions, and with no counterpoise correction. Open shells are unrestricted, and so is a singlet where that lowers it. Each species has the spin that is lowest in ωB97M-V, which is the main method. ωB97M(2) is a double hybrid.", "CCSD(T)": "On restricted Hartree–Fock orbitals, in x2c-TZVPPall, plus MP2's change on going to x2c-QZVPPall with added diffuse functions. Hf to Hg instead have cc-pwCVTZ-PP and cc-pwCVQZ-PP, with core potentials. The valence is correlated, with any shells just under it, and the rest is frozen. It isn't extrapolated to a complete basis.", "ωB97M-V in PySCF": "A repeat in a second code, PySCF, on the same structures, in def2-TZVPPD, which has core potentials beyond Kr and otherwise no relativity.", "thermal_terms": "An ideal gas at 1 bar, of rigid rotors with PBE0-D3(BJ)'s unscaled harmonic vibrations. The entropy of modes under about 100 cm⁻¹ is damped by Grimme's formula. Only one conformer counts, so entropies and free energies of floppy molecules are rough. All the methods share these terms, and the spin–orbit shift.", "charges_and_bond_orders": "Intrinsic charges and spin populations come from our DFT code's own form of intrinsic atomic orbitals, and bond orders are Wiberg–Mayer indices in similar orbitals.", "spin_orbit_coupling": "Its shift is that of self-consistent two-component PBE0, in a triple-zeta basis with spin–orbit core potentials on heavy atoms. A light degenerate radical has its first-order lowering instead, and a free F, Cl or Br atom has its hydride's shift plus that lowering (an atom's from our DFT code's built-in PBE atom)."}, "check_against_measurements": "This reaction counts as unchecked, as the check had too few cases like it. On 20 measured enthalpies of splitting dimers (halides of Li, Na, K, Al, Ga, In, Sn and Fe, and Al2Me6), ωB97M-V is off by a mean of 5 kJ/mol (3.1%), and passes the marks that were set beforehand.", "check_of_the_search": "Of 139 random reactions that were searched again, with 2.5 times the effort and other random starts, 0 of 263 species and 2 of 32 saddles came out over 4 kJ/mol lower. The largest fall in a barrier was 41 kJ/mol (13%). The reaction enthalpies moved by a mean of 0.1 kJ/mol (0.04%). That leaves out 1 whose repeat hadn't ended.", "products_less_reactants": {"enthalpy_at_298_K_kJ_per_mol": {"ωB97M-V": 203.8, "PBE0-D3(BJ)": 196.8, "r²SCAN-D4": 182.0, "ωB97M(2)": 209.2, "CCSD(T)": 209.4, "ωB97M-V in PySCF": 207.6}, "agreement": "The 6 values agree on its sign. They span 27 kJ/mol, or 13% of ωB97M-V's.", "its_parts_kJ_per_mol": {"ωB97M-V electronic energy": 209.3, "spin–orbit shift": -0.5, "PBE0-D3(BJ) zero-point energy": -1.9, "heating to 298 K": -3.1}, "PBE0-D3(BJ)_entropy_at_298_K_J_per_mol_K": 189, "ωB97M-V_Gibbs_energy_at_1_bar_kJ_per_mol": {"298 K": 147, "500 K": 105, "700 K": 62}, "D3(BJ)_dispersion's_part_of_PBE0's_value_kJ_per_mol": 32.5}, "ceilings_on_the_rate": {"method": "A rough ceiling, as no path was searched: the equilibrium constant, times the rate at which the two products would rejoin if every collision of hard spheres 5 Å across did so, and at most kT/h. A barrier to rejoining, a change of spin or the need to line up makes the real rate lower, perhaps by powers of ten. It's the forward rate alone, in the high-pressure limit, so a small molecule at a reactor's pressure can be far slower, and a surface far faster. The rates aren't checked against measurements, and an error of 10 kJ/mol changes one 8-fold at 300 °C. The methods share their entropies, whose error can be tenfold too, and isn't in the spread.", "200 °C": {"log10_of_the_rate_per_s": {"ωB97M-V": -3.1, "PBE0-D3(BJ)": -2.4, "r²SCAN-D4": -0.7, "ωB97M(2)": -3.7, "CCSD(T)": -3.7}, "spread_across_methods_in_powers_of_ten": 3.0, "in_ωB97M-V": {"set_by": "the products' parting", "ΔH_kJ_per_mol": 201, "log10_of_the_prefactor_of_exp(−ΔH/RT)_per_s": 19.1}}, "300 °C": {"log10_of_the_rate_per_s": {"ωB97M-V": 0.9, "PBE0-D3(BJ)": 1.5, "r²SCAN-D4": 2.9, "ωB97M(2)": 0.4, "CCSD(T)": 0.4}, "spread_across_methods_in_powers_of_ten": 2.5, "in_ωB97M-V": {"set_by": "the products' parting", "ΔH_kJ_per_mol": 199, "log10_of_the_prefactor_of_exp(−ΔH/RT)_per_s": 19.1}}, "400 °C": {"log10_of_the_rate_per_s": {"ωB97M-V": 3.7, "PBE0-D3(BJ)": 4.3, "r²SCAN-D4": 5.4, "ωB97M(2)": 3.3, "CCSD(T)": 3.3}, "spread_across_methods_in_powers_of_ten": 2.1, "in_ωB97M-V": {"set_by": "the products' parting", "ΔH_kJ_per_mol": 198, "log10_of_the_prefactor_of_exp(−ΔH/RT)_per_s": 19.1}}}, "species": [{"species": "[LaI3]2", "name": "lanthanum triiodide dimer", "formula": "I6La2", "spin": "singlet", "starts_relaxed": {"by the learned potential": 56, "by DFT, until clearly higher": 7}, "in_PBE0-D3(BJ)": {"bonds_to_the_centre": [{"ligand": "I", "count": 2, "distances_Å": {"La–I": 2.94}, "bond_order": 1.13, "relaxed_force_constant_N_per_m": 120, "ligand's_intrinsic_charge_e": -0.29}, {"ligand": "I", "count": 2, "binds": "bridging", "distances_Å": {"La–I": [3.085, 3.273]}, "sum_of_those_bonds'_orders": 1.24, "ligand's_intrinsic_charge_e": -0.23}, {"ligand": "I", "count": 1, "distances_Å": {"La–I": 2.953}, "bond_order": 1.09, "relaxed_force_constant_N_per_m": 123, "ligand's_intrinsic_charge_e": -0.3}, {"ligand": "I", "count": 1, "binds": "bridging", "distances_Å": {"La–I": [3.022, 3.434]}, "sum_of_those_bonds'_orders": 1.22, "ligand's_intrinsic_charge_e": -0.23}], "angles_degrees": {"I–La–I": [78, 83, 85, 93, 108, 134, 167]}, "distance_between_the_centres_Å": 4.066, "bond_order_between_the_centres": 0.0, "centre's_charge_e": {"intrinsic": 0.78, "Bader": 1.9}, "dipole_moment_D": 3.72, "highest_filled_level_eV": -7.33, "orbital_gap_eV": 4.23, "zero_point_energy_kJ_per_mol": 9.1, "entropy_at_298_K_J_per_mol_K": 617, "strongest_harmonic_infrared_bands_[cm⁻¹,km/mol]": [[149, 29], [173, 94], [190, 73], [203, 58]], "atoms_Å": "La 0.000 0.000 0.000; I 1.297 -2.127 1.561; I -1.130 1.957 1.895; I 2.438 0.104 -2.180; La 0.004 -0.096 -4.065; I 0.049 -0.227 -7.015; I -1.278 2.084 -2.412; I -1.288 -2.126 -2.133"}}, {"species": "LaI3", "name": "lanthanum triiodide", "formula": "I3La", "spin": "singlet", "starts_relaxed": {"by the learned potential": 16, "by DFT, until clearly higher": 3}, "in_PBE0-D3(BJ)": {"bonds_to_the_centre": [{"ligand": "I", "count": 3, "distances_Å": {"La–I": 2.948}, "bond_order": 1.1, "relaxed_force_constant_N_per_m": 118, "ligand's_intrinsic_charge_e": -0.32}], "angles_degrees": {"I–La–I": [120]}, "centre's_charge_e": {"intrinsic": 0.96, "Bader": 1.92}, "dipole_moment_D": 0.84, "highest_filled_level_eV": -7.72, "orbital_gap_eV": 4.89, "zero_point_energy_kJ_per_mol": 3.6, "entropy_at_298_K_J_per_mol_K": 403, "strongest_harmonic_infrared_bands_[cm⁻¹,km/mol]": [[198, 129]], "atoms_Å": "La 0.000 0.000 0.000; I 1.531 -1.721 -1.839; I 0.176 2.931 -0.253; I -1.333 -1.186 2.347"}}], "notes_on_the_results": {"remarks": ["The dimer is bridged by 3 I."]}, "run_times": ["search over shapes, conformers and spins, with the learned potential OrbMol-v2, 2 runs (4 to 8 atoms): 15 to 47 s each on 4 vCPUs (AMD EPYC).", "PBE0-D3(BJ) relaxations and vibrations, in our DFT code (8 atoms): 3,812 s on 16 vCPUs (Intel Xeon).", "single points in four functionals, with PBE0's charges and bond orders, in our DFT code (8 atoms): 347 s on 16 vCPUs (AMD EPYC).", "PBE0-D3(BJ) relaxations and vibrations, in our DFT code (4 atoms): 559 s on 8 vCPUs (AMD EPYC).", "single points in four functionals, with PBE0's charges and bond orders, in our DFT code (4 atoms): 131 s on 8 vCPUs (AMD EPYC).", "PBE0 single points without and with spin–orbit coupling, in our DFT code (8 atoms): 31 s on 16 vCPUs (AMD EPYC).", "CCSD(T) in a triple-zeta basis, and MP2 in a quadruple-zeta one, in our DFT code (8 atoms): 57 s on one H200.", "PBE0 single points without and with spin–orbit coupling, in our DFT code (4 atoms): 14 s on 4 vCPUs (AMD EPYC).", "CCSD(T) in a triple-zeta basis, and MP2 in a quadruple-zeta one, in our DFT code (4 atoms): 76 s on 16 vCPUs (AMD EPYC)."]}